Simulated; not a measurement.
{"formula": "YCu4In", "space_group": "F-43m", "property": "surface energy and work function", "of": {"face": "(1 1 1)", "terminations": ["In, with Cu at 0.51 Å beneath it as cut", "3 Cu, with Y at 1.56 Å beneath it as cut"]}, "method": {"name": "r²SCAN on a slab", "program": "dft", "known_error": "In our r²SCAN tests, work functions were 0.2 eV too low on average and up to 0.7 (37 faces of 16 crystals), and five elements' mean surface energies within 21% of measurement; compounds' are untested."}, "notes": ["The surface stress is rough: in our test on one face of a metal, it went from 0.8 to 1.9 N/m with the mesh and the thickness.", "The cut breaks 26.9 Cu–In (2.98 Å), 13.4 Cu–Cu (2.53 Å), 13.4 Y–Cu (2.98 Å) and 4.5 Y–In (3.11 Å) bonds per nm², for the two new faces together.", "The slab's two sides differ, so its energy and stress are their means, and any pair of numbers is in the order of the terminations.", "The slab is bare and stoichiometric. A learned potential (PET-OMat) chose its cut and starting positions, from which r²SCAN relaxed it, with its middle held. A reconstruction may have been missed, and no other thickness was tried."], "caution": "The crystal's structure or ground state is in some doubt; see the notes after the results.", "structure": {"cell": {"a": 7.178}, "sites": [["Y", "4a", 0, 0, 0], ["Cu", "16e", 0.6246, 0.6246, 0.6246], ["In", "4c", 0.25, 0.25, 0.25]], "relaxed_in": "r²SCAN", "starting_structure": "a calculated one from the Materials Project", "slab": {"atoms": 24, "thickness_A": 16.6, "surface_cell": {"a": 5.08, "b": 5.08, "gamma": 120.0}}}, "values": {"mean_surface_energy_J_per_m2": 1.62, "work_function_eV": [4.67, 4.92], "mean_tensile_surface_stress_averaged_over_directions_N_per_m": 1.1, "outer_atoms_move_out_from_slab_middle_A": [{"In": -0.05}, {"Cu": -0.07}]}, "ground_state": {"method": "r²SCAN", "program": "dft", "energy_above_hull_meV_per_atom": 0, "magnetic_order": "none"}, "notes_on_the_results": {"notes": ["Another cut of this face gives 1.6 J/m², as the mean of its two sides.", "The remaining notes are on the crystal's structure and ground state.", "The ground state's bands, in r²SCAN, touch or overlap only slightly, and that functional can close a real gap."]}, "run_times": {"this_property": ["The learned potential PET-OMat, first guess at the structure, which DFT may not use (6 atoms): 9 s on 4 vCPUs (Intel Xeon).", "The learned potential PET-OMat, screening and relaxations of candidate slabs, 4 runs (at most 112 atoms): from 37 s (1 face) to 1.9 min (7 faces) on 16 vCPUs, summing to 3.9 min.", "r²SCAN relaxation in a fixed cell, 6 runs (cell with vacuum): from 26 s (24 atoms, 64 k-points, 5 steps) to 89 s (30 atoms, 48 k-points, 5 steps) on 16 vCPUs (AMD EPYC), summing to 5.0 min.", "r²SCAN single point, 7 runs: from 29 s (24 atoms, 121 k-points, cell with vacuum) to 71 s (30 atoms, 88 k-points, cell with vacuum) on 16 vCPUs, summing to 5.6 min.", "r²SCAN single point, 3 runs (6 atoms): from 65 s (1,936 k-points) to 2.3 min (2,288 k-points) on 4 vCPUs (AMD EPYC), summing to 4.6 min.", "Together these used 4.2 vCPU-hours.", "These runs were for 6 cuts of its faces together."]}}